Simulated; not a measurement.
{"material": "amorphous SiO₂/largely crystalline HfO₂ with an oxide layer of La, at 10.9×10¹⁴ cations/cm²", "family": "thinner and thicker dipole layers between amorphous silica and largely crystalline hafnia", "design": {"dopant": "La", "codopant": null, "share": 50, "cations": 12}, "added_cations_1e14_per_cm2": {"La": 10.88}, "method": "Learned potentials made this structure. NEP89 quenched the two films, and PET-MAD relaxed them, and then, with every mass set to 25 u, melted the middle of the stack at 5000 K, held it at 3200 K for 4.5 ps, cooled it to 1400 K in 9 ps and then to 100 K, and relaxed it. r²SCAN at 500 eV (PAW, Γ point, dipole correction) then relaxed it for up to 12 steps, towards 0.12 eV/Å. Atoms tagged 0 stayed where the potentials put them, and those tagged 2 moved as one body. The undoped stacks' and crystalline oxides' values were calculated beforehand in the DFT code, with the same PAW files. A threshold shift is the vacuum step of a blank, which is the same stack with a layer of HfO₂, less this stack's. The blank's layer has as many cations as this one. What HSE06 adds to the blank is taken from a blank with eight. No cell was tested for whether bonds still join the silica to the hafnia.", "check_against_measurements": "At this dose the method failed its check. With La, Al and Y, mean shifts from the blank were 0.37 V off, where predicting no shift gives 0.29, though the three came out in the measured order. From the stack with no layer, which wasn't the check's zero, they were 0.20 V off. The measured values were interpolated or scaled from other doses, and the other elements and quantities are unchecked at this one. Measured with La alone, in other stacks: −55 mV for each 10¹⁴/cm² (Suarez-Segovia et al., IEEE Electron Device Letters), and −0.35 V from a cap of unknown dose (Sato et al., VLSI Symposium 2008).", "limits": "There is no silicon channel, gate metal or fixed charge, and the layer was put at the interface by hand. The potentials have no explicit long-range electrostatics. PET-MAD's energies favour large dipoles more than r²SCAN's do, so it probably exaggerates differences between layers. The slab's free faces can set its gap. The melt's height is fixed by an assumed volume for each oxide, which the added thickness mostly repeats.", "note": "This is one small glass. Its step scatters from glass to glass by 0.6 to 1.2 V, depending on the layer, so only the mean of many is a prediction. A state's shares are as the DFT code divides it among the atoms, and another division would give other shares.", "zero_of_the_shifts": "The blank only adds HfO₂ to HfO₂, which should shift nothing, yet its vacuum step lies 0.41 ± 0.05 V from that of the stack with no layer, for an unknown cause. So the zero of these shifts is unsure by about that much, and those from the blank were mostly more negative than the measured ones.", "threshold_shift_of_all_cells_V": {"mean": -0.911, "standard_error": 0.063, "cells": 128, "mean_from_the_stack_with_no_layer": -0.501}, "r2SCAN": {"vacuum_step_hafnia_less_silica_eV": -0.731, "slab_gap_eV": 4.022, "highest_filled_state_shares": {"O": 0.92, "Si": 0.0, "Hf": 0.04, "La": 0.04}, "lowest_empty_state_shares": {"O": 0.4, "Si": 0.0, "Hf": 0.6, "La": 0.0}, "threshold_shift_V": -1.261, "largest_force_left_eV_per_angstrom": 0.11, "dopants": {"La": {"effective_coordination_number": 5.5, "oxygen_bond_angstrom": 2.432, "share_of_its_oxygens_on_Si": 0.51, "share_of_its_oxygens_on_Hf": 0.58}}, "Si_O_Si_bridges": 39, "oxygens_on_one_Si": 18, "O_O_bonds": 0}, "structure_from_the_learned_potentials": {"cell_angstrom": [10.5, 10.5, 32.0], "elements": "O O Si O Si Si Si O O O O Si O O O O O O O Si O Si O Si O Si Si O O Si O Si O O O O O Si O O Si O Si Si O O Si O O O O Si Si O O O Si O Si O O O O O O O O Si O Si Si O Hf O O Hf O Hf O O Hf O Hf O O O O O Hf Hf O O Hf O O O O Hf O O Hf O O O O O O O Hf Hf O O O O Hf O Hf O Hf Hf O O Hf Hf Hf O O Hf O O Hf O Hf O O O O Hf O Hf O O O O O La La La O La O La O O O O O O O O O La O La La La La O O O O La O La", "tags": "011100011011011010010101011011011011110001000101111110110001100010011101221111111222212112211211212112111122122121222221122211212222211122112121111111111111111111111111111111", "positions_angstrom": [[1.367, 3.552, 9.372], [0.202, 3.908, 11.621], [6.646, 5.164, 9.96], [3.084, 6.14, 12.224], [2.68, 0.043, 7.577], [1.785, 3.06, 7.876], [7.221, 2.867, 6.261], [6.553, 8.983, 14.639], [8.929, 8.603, 11.185], [1.906, 1.447, 7.809], [6.557, 9.212, 11.914], [5.729, 8.792, 13.292], [5.672, 4.278, 8.964], [2.16, 0.614, 13.677], [5.287, 7.221, 13.029], [3.459, 10.0, 8.923], [10.061, 1.902, 16.106], [0.466, 3.497, 6.951], [2.461, 7.602, 8.902], [9.9, 0.377, 16.544], [6.526, 1.433, 5.86], [3.799, 0.531, 13.793], [8.234, 2.994, 7.613], [7.71, 9.725, 10.896], [9.153, 5.465, 6.883], [4.463, 6.847, 11.657], [8.51, 1.389, 12.834], [6.089, 9.77, 7.093], [8.301, 0.654, 11.379], [5.115, 6.416, 17.483], [8.081, 5.749, 9.201], [0.064, 8.726, 11.133], [1.369, 1.546, 11.244], [5.876, 3.805, 6.474], [2.727, 8.935, 18.48], [0.64, 7.311, 11.75], [5.427, 6.136, 10.605], [1.441, 3.184, 10.952], [10.291, 7.312, 8.196], [7.688, 7.738, 7.671], [4.943, 3.433, 7.784], [10.1, 1.458, 13.178], [8.811, 6.591, 8.004], [9.366, 3.856, 6.731], [3.839, 0.305, 6.429], [3.854, 8.231, 11.03], [5.399, 0.698, 6.826], [2.944, 3.513, 11.544], [7.863, 2.857, 12.874], [7.276, 4.821, 14.33], [4.391, 1.557, 12.689], [1.677, 6.718, 12.929], [6.579, 3.515, 13.696], [5.242, 8.067, 8.883], [7.381, 4.64, 11.254], [0.968, 5.485, 13.688], [3.756, 8.474, 9.455], [8.5, 3.417, 5.341], [6.584, 8.789, 8.261], [5.257, 3.992, 12.832], [4.277, 0.639, 15.348], [1.533, 9.385, 7.28], [3.312, 3.668, 7.574], [7.314, 9.8, 9.31], [4.446, 6.616, 18.926], [0.505, 9.265, 9.673], [5.182, 1.82, 8.016], [0.958, 0.797, 12.6], [7.796, 0.532, 13.956], [3.87, 3.101, 12.805], [1.046, 8.33, 8.459], [0.474, 9.758, 12.301], [8.415, 9.676, 25.125], [4.917, 0.611, 26.652], [8.439, 10.047, 22.974], [0.424, 5.835, 15.804], [0.275, 7.833, 21.952], [10.047, 6.279, 22.79], [10.2, 8.149, 19.442], [4.875, 5.006, 23.048], [10.006, 1.006, 22.65], [10.162, 5.544, 24.843], [1.41, 4.425, 25.128], [3.165, 0.288, 24.84], [3.163, 5.535, 24.834], [8.16, 2.101, 22.448], [10.165, 0.293, 24.832], [4.944, 4.87, 16.812], [8.558, 3.687, 21.265], [6.665, 7.011, 26.225], [1.413, 0.61, 26.653], [2.699, 2.628, 21.585], [3.367, 0.956, 22.556], [1.41, 3.052, 26.603], [9.606, 4.869, 16.931], [5.18, 2.582, 18.728], [4.91, 3.053, 26.607], [6.599, 0.571, 15.763], [3.162, 3.009, 24.646], [3.496, 0.148, 20.794], [6.597, 0.764, 22.562], [8.412, 5.864, 26.659], [1.377, 5.218, 23.033], [6.143, 2.542, 14.914], [1.417, 0.332, 22.99], [9.962, 0.023, 20.965], [10.163, 8.266, 24.646], [6.664, 8.265, 24.642], [6.668, 6.046, 22.666], [10.164, 7.014, 26.231], [4.914, 5.862, 26.648], [3.043, 5.344, 21.07], [10.165, 3.017, 24.645], [8.436, 4.796, 23.108], [3.165, 7.008, 26.221], [3.164, 8.261, 24.638], [10.165, 1.76, 26.227], [6.666, 0.292, 24.835], [6.665, 1.758, 26.23], [1.379, 4.055, 21.246], [6.004, 10.418, 17.602], [8.415, 0.61, 26.653], [1.414, 9.675, 25.124], [3.164, 1.758, 26.231], [9.118, 8.702, 21.115], [5.14, 2.105, 22.419], [8.413, 8.305, 26.598], [3.405, 6.609, 22.565], [4.913, 8.303, 26.596], [8.416, 3.052, 26.6], [4.913, 4.42, 25.128], [6.665, 5.54, 24.837], [8.414, 4.427, 25.13], [4.945, 10.072, 23.036], [10.009, 5.171, 21.078], [8.151, 2.86, 19.458], [1.416, 8.304, 26.597], [4.915, 9.674, 25.124], [6.749, 6.553, 17.469], [6.708, 1.395, 18.83], [1.416, 5.863, 26.654], [8.26, 7.268, 22.362], [6.659, 3.013, 24.649], [7.539, 8.484, 19.844], [8.436, 10.05, 16.248], [2.559, 8.988, 16.222], [1.463, 10.45, 19.644], [4.734, 3.743, 20.804], [2.889, 7.909, 21.198], [9.128, 5.136, 12.583], [9.398, 6.812, 14.702], [10.411, 2.901, 18.142], [10.433, 2.608, 21.401], [1.417, 4.32, 19.29], [2.148, 7.641, 14.162], [3.234, 3.322, 14.258], [1.992, 1.657, 18.012], [5.253, 7.33, 22.077], [2.077, 4.742, 16.246], [0.345, 9.855, 15.671], [6.846, 4.842, 21.076], [3.753, 5.602, 14.814], [10.011, 0.276, 18.152], [8.518, 8.142, 17.921], [3.459, 2.742, 16.831], [7.337, 4.281, 16.65], [1.843, 6.828, 19.29], [6.529, 0.403, 20.618], [7.456, 1.942, 16.997], [0.954, 7.299, 16.954], [4.314, 7.311, 16.352], [4.9, 8.815, 20.214], [4.312, 9.571, 13.333], [9.161, 8.929, 14.26]]}, "structure_after_r2SCAN": {"cell_angstrom": [10.5, 10.5, 32.0], "elements": "O O Si O Si Si Si O O O O Si O O O O O O O Si O Si O Si O Si Si O O Si O Si O O O O O Si O O Si O Si Si O O Si O O O O Si Si O O O Si O Si O O O O O O O O Si O Si Si O Hf O O Hf O Hf O O Hf O Hf O O O O O Hf Hf O O Hf O O O O Hf O O Hf O O O O O O O Hf Hf O O O O Hf O Hf O Hf Hf O O Hf Hf Hf O O Hf O O Hf O Hf O O O O Hf O Hf O O O O O La La La O La O La O O O O O O O O O La O La La La La O O O O La O La", "tags": "011100011011011010010101011011011011110001000101111110110001100010011101221111111222212112211211212112111122122121222221122211212222211122112121111111111111111111111111111111", "positions_angstrom": [[1.367, 3.552, 9.372], [0.175, 3.904, 11.605], [6.634, 5.182, 9.962], [3.067, 6.151, 12.171], [2.68, 0.043, 7.577], [1.785, 3.06, 7.876], [7.221, 2.867, 6.261], [6.505, 8.99, 14.64], [8.909, 8.607, 11.17], [1.906, 1.447, 7.809], [6.548, 9.209, 11.917], [5.691, 8.811, 13.287], [5.672, 4.278, 8.964], [2.117, 0.626, 13.674], [5.256, 7.238, 13.017], [3.459, 10.0, 8.923], [9.967, 1.988, 16.022], [0.466, 3.497, 6.951], [2.461, 7.602, 8.902], [9.805, 0.467, 16.469], [6.526, 1.433, 5.86], [3.758, 0.56, 13.766], [8.234, 2.994, 7.613], [7.693, 9.729, 10.899], [9.153, 5.465, 6.883], [4.45, 6.858, 11.64], [8.446, 1.41, 12.82], [6.089, 9.77, 7.093], [8.275, 0.664, 11.364], [5.012, 6.527, 17.436], [8.081, 5.749, 9.201], [0.044, 8.733, 11.128], [1.329, 1.545, 11.249], [5.876, 3.805, 6.474], [2.616, 9.05, 18.399], [0.628, 7.306, 11.69], [5.412, 6.158, 10.58], [1.416, 3.177, 10.952], [10.291, 7.312, 8.196], [7.688, 7.738, 7.671], [4.943, 3.433, 7.784], [10.036, 1.454, 13.175], [8.811, 6.591, 8.004], [9.366, 3.856, 6.731], [3.839, 0.305, 6.429], [3.859, 8.257, 11.027], [5.399, 0.698, 6.826], [2.91, 3.525, 11.53], [7.804, 2.878, 12.844], [7.238, 4.868, 14.303], [4.342, 1.588, 12.667], [1.663, 6.74, 12.878], [6.538, 3.566, 13.668], [5.242, 8.067, 8.883], [7.35, 4.665, 11.257], [1.001, 5.499, 13.66], [3.756, 8.474, 9.455], [8.5, 3.417, 5.341], [6.584, 8.789, 8.261], [5.213, 4.035, 12.805], [4.214, 0.681, 15.326], [1.533, 9.385, 7.28], [3.312, 3.668, 7.574], [7.314, 9.8, 9.31], [4.332, 6.74, 18.874], [0.505, 9.265, 9.673], [5.182, 1.82, 8.016], [0.902, 0.802, 12.606], [7.675, 0.57, 13.917], [3.835, 3.134, 12.794], [1.046, 8.33, 8.459], [0.434, 9.763, 12.297], [8.23, 9.869, 25.092], [4.732, 0.805, 26.62], [8.262, 10.216, 22.937], [0.344, 5.874, 15.749], [0.094, 8.019, 21.984], [9.866, 6.443, 22.759], [10.076, 8.297, 19.454], [4.687, 5.188, 23.013], [9.828, 1.176, 22.612], [9.978, 5.737, 24.811], [1.226, 4.618, 25.096], [2.98, 0.481, 24.808], [2.978, 5.729, 24.802], [7.982, 2.276, 22.424], [9.98, 0.486, 24.8], [4.846, 4.979, 16.78], [8.392, 3.852, 21.235], [6.48, 7.205, 26.193], [1.228, 0.803, 26.621], [2.515, 2.793, 21.559], [3.191, 1.119, 22.518], [1.225, 3.245, 26.571], [9.495, 4.935, 16.847], [5.065, 2.725, 18.679], [4.725, 3.247, 26.574], [6.524, 0.657, 15.758], [2.978, 3.203, 24.614], [3.333, 0.315, 20.758], [6.419, 0.94, 22.549], [8.227, 6.057, 26.627], [1.204, 5.382, 22.998], [6.078, 2.605, 14.886], [1.24, 0.506, 22.959], [9.792, 0.205, 20.925], [9.978, 8.46, 24.614], [6.479, 8.458, 24.61], [6.485, 6.201, 22.626], [9.98, 7.207, 26.199], [4.729, 6.056, 26.616], [2.862, 5.505, 21.013], [9.98, 3.21, 24.613], [8.251, 4.961, 23.073], [2.98, 7.202, 26.189], [2.979, 8.454, 24.606], [9.981, 1.953, 26.194], [6.481, 0.486, 24.803], [6.48, 1.951, 26.198], [1.204, 4.222, 21.214], [5.931, 10.509, 17.61], [8.23, 0.804, 26.62], [1.229, 9.868, 25.092], [2.98, 1.952, 26.199], [8.955, 8.879, 21.117], [4.962, 2.28, 22.392], [8.229, 8.499, 26.566], [3.227, 6.781, 22.503], [4.728, 8.497, 26.564], [8.231, 3.245, 26.568], [4.729, 4.614, 25.096], [6.48, 5.733, 24.804], [8.23, 4.62, 25.098], [4.769, 10.25, 23.006], [9.831, 5.343, 21.044], [8.012, 3.004, 19.426], [1.231, 8.497, 26.565], [4.73, 9.868, 25.092], [6.644, 6.669, 17.436], [6.581, 1.526, 18.817], [1.231, 6.056, 26.622], [8.076, 7.428, 22.332], [6.474, 3.207, 24.617], [7.401, 8.658, 19.828], [8.343, 10.14, 16.2], [2.448, 9.084, 16.152], [1.313, 10.519, 19.613], [4.555, 3.892, 20.762], [2.702, 8.064, 21.127], [9.121, 5.149, 12.574], [9.395, 6.821, 14.514], [10.274, 2.972, 18.099], [10.26, 2.788, 21.401], [1.225, 4.448, 19.249], [2.138, 7.705, 14.071], [3.195, 3.363, 14.243], [1.86, 1.75, 17.982], [5.076, 7.486, 22.007], [1.993, 4.808, 16.229], [0.234, 9.931, 15.598], [6.664, 4.986, 21.044], [3.693, 5.665, 14.773], [9.896, 0.366, 18.081], [8.405, 8.284, 17.929], [3.339, 2.822, 16.805], [7.226, 4.369, 16.631], [1.721, 6.928, 19.198], [6.366, 0.574, 20.604], [7.373, 2.029, 16.988], [0.813, 7.369, 16.878], [4.209, 7.408, 16.298], [4.743, 8.977, 20.148], [4.287, 9.608, 13.306], [9.031, 8.96, 14.229]]}, "run_times": ["melt and quench of 2 cells with the learned potential PET-MAD, 64 runs (174 atoms): 2,395 to 6,739 s each on 4 vCPUs (AMD EPYC, Intel Xeon).", "r²SCAN relaxation, 128 runs (174 atoms): 139 to 1,175 s each on 16 vCPUs (AMD EPYC, Intel Xeon).", "HSE06 single point, 4 runs (174 atoms): 492 to 1,382 s each on 16 vCPUs (AMD EPYC, Intel Xeon)."]}